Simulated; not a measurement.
{"step": "SiCl2CH3* → CH3* + SiCl2*", "face": "C54-TiSi₂(131)", "about": "Part of a network of reactions for the thermal atomic layer deposition of TiSi2 on itself. The slab was cut from the crystal at rev-vdW-DF2's lattice (a = 4.805, b = 8.267, c = 8.541 Å), and is 7.5 Å thick, with its lowest 50% of atoms held and Si and Ti outermost. In rev-vdW-DF2 its surface energy is 10% above that of the lowest face that was tried, (111), at chemical potentials midway between those of the film's equilibria with its two neighbouring solids. In rev-vdW-DF2's tests of this slab with Cl, CO and an adatom, a finer k-mesh than the energies' moved an energy of adsorption by up to 0.01 eV (0.8%), a wider cell (where the site was the same) by 0.008 eV (0.5%), and more held layers by 0.01 eV (0.7%), where the percentages are of those energies' mean size. By rev-vdW-DF2's static energies this ending would take up more Si even at the film's Si-poor limit, so a lone fragment here binds to a face that would probably be partly covered. The film is taken to be this form of the crystal, though it may grow in another, or be amorphous.", "method": "Plane-wave PAW DFT in our DFT code. rev-vdW-DF2 made the structures and vibrations, from starts that learned potentials proposed, and r²SCAN+rVV10, optB88-vdW and RPBE are single points on those structures. optB88-vdW is close kin to rev-vdW-DF2, so their agreement shows little, and RPBE has no dispersion, so it binds large fragments too weakly. A star marks what is adsorbed. Each fragment is alone in its cell on a clean face, where a film that grows is crowded and rough. Energies are electronic, with no zero-point energy unless they say so. The slab is Ti24Si48, with its lowest 36 atoms held, in a cell of 1.11 nm² by 25 Å, with a dipole correction. Its k-mesh is 2×2 shifted for structures and 3×3 shifted for energies, which are extrapolated from a Gaussian smearing of 0.2 eV. Each energy had a search for lower electronic states. rev-vdW-DF2's also tested for a magnet, and the other methods have spin only where it found one. Wavenumbers are with the slab held still, so by the reduced mass the stretch of a bond to one of its atoms is too low, by up to about half where that atom is much the lighter. Reactants and products are each at their lowest found, and apart, from runs that aren't among those timed here. Atoms count as bonded within 1.22 times the sum of their covalent radii plus 0.1 Å, and hollows of different stacking aren't told apart.", "search": "The learned potential PET-MAD began 36 scans and 80 guesses with the bonds half made, and refined the lowest, which it also tried at 24 other places. Another learned potential climbed from 32 copies of the lowest tops. DFT tried 2 of the lowest paths, and a lower one may exist. Moves between sites and conformers are taken to be faster than the step. One calculator jumped between all these structures, which is the likely cause of any warning on its trajectory's energy.", "known_errors": ["Against 15 barriers of small molecules on Ru, Rh, Ir and NiAl, derived from measurements (three are those of functionals that match molecular beams, one of them RPBE), the mean absolute error was 0.41 eV (46% of the mean size) in rev-vdW-DF2, 0.50 (55%) in r²SCAN+rVV10, 0.35 (39%) in optB88-vdW and 0.16 (18%) in RPBE. On average rev-vdW-DF2 put the 7 from the gas 0.56 eV (77%) too low, the 5 splittings on the surface 0.29 eV (31%) too low and the 3 recombinations 0.28 eV (22%) too high. In rev-vdW-DF2, 29 differences between them of over 0.2 eV (0.87 on average) were 58% off, and 86% had the right sign. So rev-vdW-DF2 missed our pass mark (0.2 eV and 25%, with differences under 50% off and 85% right in sign). RPBE met it. Trends between faces are barely tested. No measured case had a halogen, a precursor or a large ligand, or was on Mo or a silicide.", "A random 162 steps were searched again on PET-MAD alone, about three times as hard and from another seed. In rev-vdW-DF2 its top was over 0.1 eV lower (about 14% of a typical barrier) in 24, and that much higher in 11. Only 10 of the lower ones were converged saddles that lead to the products, and those were at most 0.5 eV lower.", "As a test of the program alone, VASP made r²SCAN+rVV10 single points on the same structures for 1099 steps of smaller fragments without spin. Its barriers differed from our DFT code's by a mean 0.004 eV (0.6% of their mean size), and by at most 0.03."], "outcome": "The top is a saddle that was converged on DFT's forces, with a negative curvature along its mode. DFT relaxations from its two sides gave the structures before and after it. Those could stop at 0.05 eV/Å, so either may be a shelf and no true minimum.", "top_above_the_reactants_eV": {"rev-vdW-DF2": 1.72, "r²SCAN+rVV10": 1.75, "optB88-vdW": 1.76, "RPBE": 1.7, "range": "0.06 eV, 3% of their mean size (0.04 eV without RPBE)"}, "reaction_energy_eV": {"rev-vdW-DF2": -0.02, "r²SCAN+rVV10": -0.21, "optB88-vdW": 0.03, "RPBE": 0.05, "range": "0.26 eV, of values near zero (0.24 eV without RPBE)", "signs": "differ, but only by RPBE's"}, "rates": {"about": "By transition-state theory, at kT/h over the highest in free energy of the top and the two sides, with no tunnelling, diffusion or count of equivalent paths. Where two fragments meet, a constant is per site, and is to be multiplied by both coverages. The adsorbate's atoms vibrate harmonically on a rigid slab, with imaginary modes and those under 50 cm⁻¹ raised to that, which understates the entropy of what is loosely bound.", "°C": [200, 300, 400], "forward": {"rev-vdW-DF2_zero_point_change_to_the_top_eV": -0.03, "rev-vdW-DF2_prefactor_over_the_top_at_300_°C_per_s": "3.4e+12", "log10_rate_constant_per_s": {"rev-vdW-DF2": [-5.5, -2.3, -0.1], "r²SCAN+rVV10": [-5.7, -2.5, -0.3], "optB88-vdW": [-5.8, -2.6, -0.3], "RPBE": [-5.3, -2.2, 0.0], "range": [0.5, 0.4, 0.3], "range_without_RPBE": [0.3, 0.3, 0.2]}}, "backward": {"rev-vdW-DF2_zero_point_change_to_the_top_eV": -0.02, "rev-vdW-DF2_prefactor_over_the_top_at_300_°C_per_s": "8.0e+12", "log10_rate_constant_per_s": {"rev-vdW-DF2": [-5.5, -2.3, 0.0], "r²SCAN+rVV10": [-7.8, -4.2, -1.6], "optB88-vdW": [-5.3, -2.1, 0.2], "RPBE": [-4.6, -1.5, 0.7], "range": [3.2, 2.7, 2.3], "range_without_RPBE": [2.5, 2.1, 1.8]}}}, "in_rev-vdW-DF2": {"apart": {"SiCl2CH3*": "Si to 1 Si and 2 Ti; Cl to 1 Ti (×2)", "CH3*": "C to 1 Si", "SiCl2*": "Cl to 1 Ti (×2); Si to 3 Si and 2 Ti"}, "along_the_path": {"before": {"eV_against_the_top_on_the_structures_mesh": -1.72, "parting_C1–Si5_Å": 1.88, "bonded": "Si to 1 Si and 2 Ti; Cl to 1 Ti (×2)"}, "top": {"eV_against_the_top_on_the_structures_mesh": 0.0, "parting_C1–Si5_Å": 2.25, "bonded": "C to 1 Si; Si to 1 Si and 1 Ti; Cl to 1 Ti"}, "after": {"eV_against_the_top_on_the_structures_mesh": -0.78, "parting_C1–Si5_Å": 3.35, "bonded": "C to 1 Si; Si to 1 Si and 1 Ti; Cl to 1 Ti"}}, "at_the_top": {"bonds_to_the_slab_Å": {"C1–Si(s)": [2.2], "Si5–Ti(s)": [2.45], "Si5–Si(s)": [2.46], "Cl7–Ti(s)": [2.45]}, "own_bonds_Å": {"C1–H2": 1.11, "C1–H3": 1.1, "C1–H4": 1.1, "C1–Si5": 2.25, "Si5–Cl6": 2.11, "Si5–Cl7": 2.31}, "bader_charge_e": -0.82, "bader_charges_e": {"C1": -0.67, "H2": 0.03, "H3": 0.06, "H4": 0.03, "Si5": 1.14, "Cl6": -0.73, "Cl7": -0.69}, "work_function_eV": {"clean": 4.38, "with_it": 4.51}, "d_band_centre_of_the_bonded_atoms_when_clean_eV": 1.09, "largest_move_of_a_slab_atom_Å": 0.18, "wavenumbers_cm-1": "242i 46 73 86 123 169 184 191 254 268 290 344 490 603 694 1191 1348 1382 2876 2948 3025", "structure_Å": "C1 0.00 0.00 2.14; H2 0.40 1.02 2.00; H3 -0.56 0.10 3.09; H4 0.84 -0.69 2.30; Si5 -1.80 -1.28 1.68; Cl6 -1.65 -2.32 3.52; Cl7 -3.13 0.48 2.39; Si(s) -0.55 0.04 0.02; Ti(s) -2.05 -1.90 -0.67; Ti(s) -3.07 1.11 0.02"}}, "run_times": ["a search for a fragment's poses with the learned potential PET-MAD (79 atoms): 484 s on 16 vCPUs (AMD EPYC).", "a search for a step's saddles with the learned potential PET-MAD (79 atoms): 3,897 s on 16 vCPUs (AMD EPYC).", "rev-vdW-DF2 search for a saddle and its ends in our DFT code, with the learned potential PET-MAD choosing the steps, 2 runs (79 atoms): 664 to 5,156 s each on 16 vCPUs (Intel Xeon).", "rev-vdW-DF2 relaxation of a slab in our DFT code (72 atoms): 31 s on 16 vCPUs (AMD EPYC).", "rev-vdW-DF2 single point on a slab in our DFT code, with a search for lower electronic states, 3 runs (72 to 79 atoms): 14 to 344 s each on 16 vCPUs (AMD EPYC).", "r²SCAN+rVV10 single point on a slab in our DFT code, with a search for lower electronic states, 2 runs (72 to 79 atoms): 100 to 104 s each on 16 vCPUs (AMD EPYC).", "optB88-vdW single point on a slab in our DFT code, with a search for lower electronic states, 2 runs (72 to 79 atoms): 31 to 41 s each on 16 vCPUs (AMD EPYC).", "RPBE single point on a slab in our DFT code, with a search for lower electronic states, 2 runs (72 to 79 atoms): 40 to 124 s each on 16 vCPUs (Intel Xeon).", "searches for saddles and their ends with a learned potential, and not DFT (79 atoms): 29 s on one shared H100.", "rev-vdW-DF2 force constants of an adsorbate by finite differences in our DFT code, 2 runs (79 atoms): 253 to 517 s each on 16 vCPUs (AMD EPYC, Intel Xeon)."]}